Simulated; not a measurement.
{"formula": "LiBaAgGeS4", "space_group": "I-4", "property": "spin–orbit splittings at the band edges", "method": {"name": "r²SCAN with spin–orbit coupling", "program": "dft", "known_error": "In our tests on 11 semiconductors with no atom heavier than tellurium, r²SCAN's split-off energies were typically 5% under the measured ones (in Carrier and Wei, arXiv:cond-mat/0403409), while its gaps are usually too narrow, and its spin splittings have had only one test against measurement (Sakano et al., arXiv:1205.3005)."}, "notes": ["The bands, and so the gap, were made self-consistent with spin–orbit coupling, with no atom moved.", "Coordinates of k are in the reciprocal axes of the conventional cell.", "The remaining notes are on the crystal's structure and ground state.", "r²SCAN puts Cu's and Ag's filled d levels too high, so such a compound's gap is typically 0.6 to 1.1 eV too narrow, and can close."], "structure": {"cell": {"a": 6.73, "c": 8.157}, "sites": [["Li", "2a", 0, 0, 0], ["Ag", "2b", 0, 0, 0.5], ["Ba", "2c", 0, 0.5, 0.25], ["Ge", "2d", 0, 0.5, 0.75], ["S", "8g", 0.1832, 0.3025, 0.9068]], "relaxed_in": "r²SCAN", "starting_structure": "a calculated one from the Open Quantum Materials Database"}, "values": {"r²SCAN_gap_without_the_coupling_eV": 1.84, "r²SCAN_gap_with_the_coupling_eV": 1.84, "valence_top_at": "zone-boundary point k = (0, 0, 1)", "conduction_bottom_at": "zone-boundary point k = (0, 0, 1)", "valence_spin_splitting_meV": 0, "valence_spin_splitting_coefficient_α_eV_Å": "under 0.05", "conduction_spin_splitting_meV": 0, "conduction_spin_splitting_coefficient_α_eV_Å": "under 0.05"}, "ground_state": {"method": "r²SCAN", "program": "dft", "energy_above_hull_meV_per_atom": 0, "magnetic_order": "none"}, "notes_on_the_results": {"notes": ["Without the coupling, neither edge is a threefold level that lies clear of the other bands, so no split-off energy is given.", "Spins at the valence edge: the band's two branches lie within 1 meV of each other. Near the zone-boundary point k = (0, 0, 1) they have no splitting that is linear in k, or one with a coefficient under 0.05 eV Å. The fit gives about 0.031, which is too small to be resolved here.", "Spins at the conduction edge: the band's two branches lie within 1 meV of each other. Near the zone-boundary point k = (0, 0, 1) they have no splitting that is linear in k, or one with a coefficient under 0.05 eV Å. The fit gives about 0.029, which is too small to be resolved here."]}, "run_times": {"this_property": ["r²SCAN+SOC single point with band energies (8 atoms, 4×4×4 k-mesh, with a search for the band edges over many further k-points): 44 s on 16 vCPUs (Intel Xeon)."]}}